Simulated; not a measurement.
{"formula": "Ca3Pd4As4", "space_group": "Pmmm", "property": "optical response and colour of a metal", "method": {"name": "r²SCAN", "program": "dft", "known_error": "In our tests on 21 metals, its reflectance near 633 nm missed the measured one by 4 percentage points in the median, but by 19 to 28 in copper, TiN and AuAl₂, and in an earlier test by 38 in VN."}, "notes": ["The spectrum is that of independent particles, without local fields or spin–orbit coupling. The free electrons' damping isn't calculated, but taken as 0.1 eV. The transitions between bands are smeared by 0.1 eV, and their lifetimes, which would smooth peaks and dips, are left out.", "A reflectance is a flat surface's at normal incidence, and the colour is that of its mirror reflection in daylight. They and ε are means over polarisations. The film is free-standing and has that mean ε, and the sunlight is AM1.5G. The sphere is far smaller than the wavelength, and a value for a range is a mean over photon energy.", "The lowest plasmon is taken as the first energy at which ε₁ rises through zero with an ε₂ under 2, or under 5 if that zero is sharp. The strongest peak of energy loss can lie far higher. Over 8 eV ε₁ often grazes zero, so the plasmon can be many eV wide, and another zero could have counted. Its energy hasn't been tested against measurement."], "values": {"unscreened_plasma_energy_of_free_electrons_eV": 3.2, "least_unscreened_plasma_energy_over_polarisations_eV": 2.67, "polarisation_of_plasmon_and_onset": "along b", "lowest_plasmon_eV": 14.35, "interband_onset_eV": null, "reflectance_percent": {"450 nm": 38, "550 nm": 38, "633 nm": 39, "650 nm": 40}, "permittivity_at_633_nm": {"ε1": 0.68, "ε2": 11}, "interband_ε2": {"0.5 eV": 41, "0.75 eV": 28, "1 eV": 19, "1.25 eV": 17, "1.5 eV": 14, "2 eV": 10, "3 eV": 8.7, "5 eV": 6.0}, "colour_CIELAB": {"L*": 68, "a*": -1, "b*": 0, "C*": 1}, "sunlight_absorbed_by_an_opaque_piece_percent": 53, "daylight_through_a_10_nm_film_percent": 41, "width_of_hyperbolic_range_eV": 0.0, "absorption_of_a_small_sphere_in_water_um2_per_um3": {"400 to 700 nm": 19, "700 to 1350 nm": 9.5}, "mean_interband_ε2_from_800_to_2500_nm": 22}, "structure": {"cell": {"a": 4.089, "b": 4.269, "c": 12.635}, "sites": [["Ca", "1a", 0, 0, 0], ["Ca", "2r", 0, 0.5, 0.2994], ["Pd", "1c", 0, 0, 0.5], ["Pd", "1h", 0.5, 0.5, 0.5], ["Pd", "2s", 0.5, 0, 0.1882], ["As", "2s", 0.5, 0, 0.3806], ["As", "2t", 0.5, 0.5, 0.0985]], "relaxed_in": "r²SCAN", "starting_structure": "a calculated one, made by putting other elements into a structure from the Materials Project or the Crystallography Open Database and relaxing it with the learned potential PET-OMat"}, "ground_state": {"method": "r²SCAN", "program": "dft", "energy_above_hull_meV_per_atom": 0, "magnetic_order": "none"}, "notes_on_the_results": {"notes": ["The free electrons' plasma energy is 3.20 eV (2.7 along a, 3.8 along b and 3.0 along c). The plasmon is given for light polarised along b, where the crystal conducts best. That polarisation's ε₁ first rises through zero at 1.49 eV, but with an ε₂ of 13 that is too damped to count as a plasmon. The lowest zero that is sharp, or has little loss, is the plasmon at 14.35 eV.", "For light polarised along b, the ε₂ of the transitions between bands is already over 1 at 0.3 eV, the lowest energy that is looked at, so no onset is given. A clear window, in which it stays under 1 just above the plasmon, is looked for only where the plasmon lies under 5 eV.", "At 633 nm, by axis, ε is 2.9 + 4.6i along a, −0.84 + 9.6i along b and 0.04 + 18i along c. Depending on the polarisation, it reflects 22% along a, 43% along b and 52% along c, a contrast of 30 points.", "The absorption of a small sphere of it in water has no strong, clear peak between 0.5 and 5 eV, but rises to 55 μm² per μm³ by 5 eV. The sphere's plasmon needs ε₁ near −3.5 and a small ε₂.", "From 5.60 eV to 8 eV, the highest that is looked at, ε₁ is negative for one polarisation and positive for another, and that is the widest of several such stretches. But to count as hyperbolic it has to be larger in size than ε₂ in both, and no such range is 0.05 eV wide. Within that stretch it comes nearest at 7.46 eV, where ε is 1.1 + 5.4i along a, 0.18 + 4.6i along b and −1.0 + 5.1i along c."]}, "run_times": {"this_property": ["r²SCAN single point with independent-particle optics (11 atoms, 270 k-points, 135-point k-mesh for the optics, 181 bands, k·p interpolation between the k-points): 2.5 min on 4 vCPUs (AMD EPYC)."]}}